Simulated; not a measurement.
{"series": "Wurtzites with 1 P on anion sites, in a cell of 48 formula units, stress-free", "what_changes": "the host", "about": "These values are gathered from the members' own records, and the series may have further members that aren't given here. A pair of members is compared in the methods that have both. The methods disagree on it if two put it in opposite orders, each by more than any stated margin, and it's otherwise too close to tell if one is within that margin. Signs are counted likewise. A percentage is null where the mean size is within the margin. Agreement between methods doesn't show that they're right.", "quantities": [{"quantity": "the rock salt phase's energy over the wurtzite phase's, in meV per formula unit", "methods_and_checks": ["DFT, from structures that the learned potential PET-MAD proposed. Each semilocal functional has its own relaxations, and any other method is a single point on those of r²SCAN+rVV10. Rock salt's cations are always quasi-random. The nearest checks against measurements follow, for r²SCAN+rVV10. The dopant's share past which rock salt is lower than wurtzite, against where it first appears in films: 33% off on 4 values (mark 25%). This missed our marks. It's 49% against 35 to 40% in AlScN, 37% against 58% in ZnMgO, and 19% against 30% in AlCrN."], "members": [{"member": "AlN", "r²SCAN+rVV10": 350.3, "r²SCAN": 391.1, "PBEsol": 253.4, "LDA": 241.6, "HSE06": 340.4}, {"member": "GaN", "r²SCAN+rVV10": 913.9, "r²SCAN": 968.8, "PBEsol": 876.3, "LDA": 897.4, "HSE06": 978.5}, {"member": "Al0.75Sc0.25N", "r²SCAN+rVV10": 210.9, "r²SCAN": 254.7, "PBEsol": 123.3, "LDA": 104.8, "HSE06": 214.5}, {"member": "Al0.67Sc0.33N", "r²SCAN+rVV10": 150.5, "r²SCAN": 194.7, "PBEsol": 71.6, "LDA": 50.7, "HSE06": 158.7}], "agreement": {"margin": 2.0, "all methods": {"on_each_member's_sign": {"agree": 4, "disagree": 0}, "on_each_pair's_order": {"agree": 6, "disagree": 0}}, "r²SCAN against r²SCAN+rVV10": {"on_each_member's_sign": {"agree": 4, "disagree": 0}, "on_each_pair's_order": {"agree": 6, "disagree": 0}, "mean_difference": 45.9, "mean_absolute_difference_as_percent_of_the_mean_size": 11.3, "mean_absolute_difference_in_changes_between_members_as_percent_of_their_mean_size": 1.8}, "PBEsol against r²SCAN+rVV10": {"on_each_member's_sign": {"agree": 4, "disagree": 0}, "on_each_pair's_order": {"agree": 6, "disagree": 0}, "mean_difference": -75.3, "mean_absolute_difference_as_percent_of_the_mean_size": 18.5, "mean_absolute_difference_in_changes_between_members_as_percent_of_their_mean_size": 7.7}, "LDA against r²SCAN+rVV10": {"on_each_member's_sign": {"agree": 4, "disagree": 0}, "on_each_pair's_order": {"agree": 6, "disagree": 0}, "mean_difference": -82.8, "mean_absolute_difference_as_percent_of_the_mean_size": 20.4, "mean_absolute_difference_in_changes_between_members_as_percent_of_their_mean_size": 11.6}, "HSE06 against r²SCAN+rVV10": {"on_each_member's_sign": {"agree": 4, "disagree": 0}, "on_each_pair's_order": {"agree": 6, "disagree": 0}, "mean_difference": 16.6, "mean_absolute_difference_as_percent_of_the_mean_size": 5.3, "mean_absolute_difference_in_changes_between_members_as_percent_of_their_mean_size": 9.4}}}, {"quantity": "the wurtzite phase's gap, in eV", "methods_and_checks": ["DFT, from structures that the learned potential PET-MAD proposed. Each semilocal functional has its own relaxations, and any other method is a single point on those of r²SCAN+rVV10. The gap counts a defect's level. The nearest checks against measurements follow. The HSE06 gap, against AlScN, AlBN, AlYN and ZnMgO films: 12% off on 13 values (mark 10%); the changes are 39% off; 7 of 8 go the right way. This missed our marks."], "members": [{"member": "AlN", "r²SCAN+rVV10": 4.09, "r²SCAN": 4.11, "PBEsol": 3.36, "LDA": 3.59, "HSE06": 4.73}, {"member": "GaN", "r²SCAN+rVV10": 2.08, "r²SCAN": 2.08, "PBEsol": 1.61, "LDA": 1.82, "HSE06": 2.92}, {"member": "Al0.75Sc0.25N", "r²SCAN+rVV10": 3.25, "r²SCAN": 3.28, "PBEsol": 2.79, "LDA": 2.73, "HSE06": 4.04}, {"member": "Al0.67Sc0.33N", "r²SCAN+rVV10": 3.08, "r²SCAN": 3.11, "PBEsol": 2.62, "LDA": 2.55, "HSE06": 3.85}], "agreement": {"margin": 0.03, "all methods": {"on_each_member's_sign": {"agree": 4, "disagree": 0}, "on_each_pair's_order": {"agree": 6, "disagree": 0}}, "r²SCAN against r²SCAN+rVV10": {"on_each_member's_sign": {"agree": 4, "disagree": 0}, "on_each_pair's_order": {"agree": 6, "disagree": 0}, "mean_difference": 0.02, "mean_absolute_difference_as_percent_of_the_mean_size": 0.6, "mean_absolute_difference_in_changes_between_members_as_percent_of_their_mean_size": 1.6}, "PBEsol against r²SCAN+rVV10": {"on_each_member's_sign": {"agree": 4, "disagree": 0}, "on_each_pair's_order": {"agree": 6, "disagree": 0}, "mean_difference": -0.53, "mean_absolute_difference_as_percent_of_the_mean_size": 17.0, "mean_absolute_difference_in_changes_between_members_as_percent_of_their_mean_size": 13.2}, "LDA against r²SCAN+rVV10": {"on_each_member's_sign": {"agree": 4, "disagree": 0}, "on_each_pair's_order": {"agree": 6, "disagree": 0}, "mean_difference": -0.453, "mean_absolute_difference_as_percent_of_the_mean_size": 14.5, "mean_absolute_difference_in_changes_between_members_as_percent_of_their_mean_size": 13.4}, "HSE06 against r²SCAN+rVV10": {"on_each_member's_sign": {"agree": 4, "disagree": 0}, "on_each_pair's_order": {"agree": 6, "disagree": 0}, "mean_difference": 0.76, "mean_absolute_difference_as_percent_of_the_mean_size": 24.3, "mean_absolute_difference_in_changes_between_members_as_percent_of_their_mean_size": 10.0}}}, {"quantity": "the barrier to uniform reversal by the layered hexagonal structure, in meV per formula unit", "methods_and_checks": ["DFT, from structures that the learned potential PET-MAD proposed. Each semilocal functional has its own relaxations, and any other method is a single point on those of r²SCAN+rVV10. A barrier is its top over the starting state, so it leaves out the larger climb from any lower structure on the way. Barriers have no measured values. The nearest checks against measurements follow, for r²SCAN+rVV10. The steepest slope of a uniform reversal's energy against its polarisation, in stress-free cells, against alloy films' coercive fields: 4.0 times as large on 9 values (mark 50%). This missed our marks. In clamped AlScN it's 6 times. Films switch by nuclei and moving walls. That slope's relative changes, against those of coercive fields: the changes are 39% off; 12 of 14 go the right way. This met our marks."], "members": [{"member": "AlN", "r²SCAN+rVV10": 245.4, "r²SCAN": 254.4, "PBEsol": 211.7, "LDA": 211.3, "HSE06": 243.8}, {"member": "GaN", "r²SCAN+rVV10": 493.3, "r²SCAN": 497.1, "PBEsol": 469.9, "LDA": 489.2, "HSE06": 492.3}, {"member": "Al0.75Sc0.25N", "r²SCAN+rVV10": 153.5, "r²SCAN": 163.1, "PBEsol": 116.5, "LDA": 111.3, "HSE06": 152.3}, {"member": "Al0.67Sc0.33N", "r²SCAN+rVV10": 116.7, "r²SCAN": 126.2, "PBEsol": 82.0, "LDA": 75.5, "HSE06": 115.8}], "agreement": {"margin": 2.0, "all methods": {"on_each_member's_sign": {"agree": 4, "disagree": 0}, "on_each_pair's_order": {"agree": 6, "disagree": 0}}, "r²SCAN against r²SCAN+rVV10": {"on_each_member's_sign": {"agree": 4, "disagree": 0}, "on_each_pair's_order": {"agree": 6, "disagree": 0}, "mean_difference": 7.98, "mean_absolute_difference_as_percent_of_the_mean_size": 3.2, "mean_absolute_difference_in_changes_between_members_as_percent_of_their_mean_size": 1.5}, "PBEsol against r²SCAN+rVV10": {"on_each_member's_sign": {"agree": 4, "disagree": 0}, "on_each_pair's_order": {"agree": 6, "disagree": 0}, "mean_difference": -32.2, "mean_absolute_difference_as_percent_of_the_mean_size": 12.8, "mean_absolute_difference_in_changes_between_members_as_percent_of_their_mean_size": 3.4}, "LDA against r²SCAN+rVV10": {"on_each_member's_sign": {"agree": 4, "disagree": 0}, "on_each_pair's_order": {"agree": 6, "disagree": 0}, "mean_difference": -30.4, "mean_absolute_difference_as_percent_of_the_mean_size": 12.1, "mean_absolute_difference_in_changes_between_members_as_percent_of_their_mean_size": 9.9}, "HSE06 against r²SCAN+rVV10": {"on_each_member's_sign": {"agree": 4, "disagree": 0}, "on_each_pair's_order": {"agree": 6, "disagree": 0}, "mean_difference": -1.17, "mean_absolute_difference_as_percent_of_the_mean_size": 0.5, "mean_absolute_difference_in_changes_between_members_as_percent_of_their_mean_size": 0.2}}}, {"quantity": "the barrier on the lowest free path found, in meV per formula unit", "methods_and_checks": ["DFT, from structures that the learned potential PET-MAD proposed. Each semilocal functional has its own relaxations, and any other method is a single point on those of r²SCAN+rVV10. A barrier is its top over the starting state, so it leaves out the larger climb from any lower structure on the way. On a free path the rows of atoms needn't reverse in step, so its barrier depends on the cell's size. The main method is r²SCAN+rVV10. The other methods have only the saddle that is highest in the main one. Barriers have no measured values. The nearest checks against measurements follow, for r²SCAN+rVV10. The steepest slope of a uniform reversal's energy against its polarisation, in stress-free cells, against alloy films' coercive fields: 4.0 times as large on 9 values (mark 50%). This missed our marks. In clamped AlScN it's 6 times. Films switch by nuclei and moving walls. That slope's relative changes, against those of coercive fields: the changes are 39% off; 12 of 14 go the right way. This met our marks."], "members": [{"member": "AlN", "r²SCAN+rVV10": 89.3, "r²SCAN": 85.8, "PBEsol": 87.5, "LDA": 90.7, "HSE06": 86.8}, {"member": "GaN", "r²SCAN+rVV10": 117.0, "r²SCAN": 110.2, "PBEsol": 109.8, "LDA": 117.7, "HSE06": 106.5}, {"member": "Al0.75Sc0.25N", "r²SCAN+rVV10": 67.7, "r²SCAN": 64.7, "PBEsol": 66.1, "LDA": 68.3, "HSE06": 64.5}, {"member": "Al0.67Sc0.33N", "r²SCAN+rVV10": 57.8, "r²SCAN": 56.2, "PBEsol": 55.2, "LDA": 55.6, "HSE06": 55.3}], "agreement": {"margin": 2.0, "all methods": {"on_each_member's_sign": {"agree": 4, "disagree": 0}, "on_each_pair's_order": {"agree": 6, "disagree": 0}}, "r²SCAN against r²SCAN+rVV10": {"on_each_member's_sign": {"agree": 4, "disagree": 0}, "on_each_pair's_order": {"agree": 6, "disagree": 0}, "mean_difference": -3.72, "mean_absolute_difference_as_percent_of_the_mean_size": 4.5, "mean_absolute_difference_in_changes_between_members_as_percent_of_their_mean_size": 8.1}, "PBEsol against r²SCAN+rVV10": {"on_each_member's_sign": {"agree": 4, "disagree": 0}, "on_each_pair's_order": {"agree": 6, "disagree": 0}, "mean_difference": -3.3, "mean_absolute_difference_as_percent_of_the_mean_size": 4.0, "mean_absolute_difference_in_changes_between_members_as_percent_of_their_mean_size": 8.8}, "LDA against r²SCAN+rVV10": {"on_each_member's_sign": {"agree": 4, "disagree": 0}, "on_each_pair's_order": {"agree": 6, "disagree": 0}, "mean_difference": 0.125, "mean_absolute_difference_as_percent_of_the_mean_size": 1.5, "mean_absolute_difference_in_changes_between_members_as_percent_of_their_mean_size": 5.5}, "HSE06 against r²SCAN+rVV10": {"on_each_member's_sign": {"agree": 4, "disagree": 0}, "on_each_pair's_order": {"agree": 6, "disagree": 0}, "mean_difference": -4.68, "mean_absolute_difference_as_percent_of_the_mean_size": 5.6, "mean_absolute_difference_in_changes_between_members_as_percent_of_their_mean_size": 12.4}}}, {"quantity": "the polarisation that reverses by the layered hexagonal structure, in μC/cm²", "methods_and_checks": ["DFT, from structures that the learned potential PET-MAD proposed. Each semilocal functional has its own relaxations, and any other method is a single point on those of r²SCAN+rVV10. The nearest checks against measurements follow, for r²SCAN+rVV10. The polarisation, against the remanent one of AlScN, AlBN, AlYN, AlGdN, GaScN and ZnMgO films: 7% off on 15 values (mark 10%); the changes are 37% off; 6 of 6 go the right way. This met our marks."], "members": [{"member": "AlN", "r²SCAN+rVV10": 133.5, "r²SCAN": 133.3, "PBEsol": 132.4, "LDA": 134.5}, {"member": "GaN", "r²SCAN+rVV10": 133.1, "r²SCAN": 132.4, "PBEsol": 132.7, "LDA": 135.4}, {"member": "Al0.75Sc0.25N", "r²SCAN+rVV10": 113.3, "r²SCAN": 113.6, "PBEsol": 112.0, "LDA": 113.0}, {"member": "Al0.67Sc0.33N", "r²SCAN+rVV10": 106.9, "r²SCAN": 107.7, "PBEsol": 105.0, "LDA": 105.4}], "agreement": {"margin": 0.3, "all methods": {"on_each_member's_sign": {"agree": 4, "disagree": 0}, "on_each_pair's_order": {"agree": 5, "disagree": 1}}, "r²SCAN against r²SCAN+rVV10": {"on_each_member's_sign": {"agree": 4, "disagree": 0}, "on_each_pair's_order": {"agree": 6, "disagree": 0}, "mean_difference": 0.05, "mean_absolute_difference_as_percent_of_the_mean_size": 0.4, "mean_absolute_difference_in_changes_between_members_as_percent_of_their_mean_size": 5.0}, "PBEsol against r²SCAN+rVV10": {"on_each_member's_sign": {"agree": 4, "disagree": 0}, "on_each_pair's_order": {"agree": 5, "disagree": 0, "too_close_to_tell": 1}, "mean_difference": -1.18, "mean_absolute_difference_as_percent_of_the_mean_size": 1.0, "mean_absolute_difference_in_changes_between_members_as_percent_of_their_mean_size": 4.7}, "LDA against r²SCAN+rVV10": {"on_each_member's_sign": {"agree": 4, "disagree": 0}, "on_each_pair's_order": {"agree": 5, "disagree": 1}, "mean_difference": 0.375, "mean_absolute_difference_as_percent_of_the_mean_size": 1.0, "mean_absolute_difference_in_changes_between_members_as_percent_of_their_mean_size": 12.8}}}]}